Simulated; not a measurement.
{"property": "capture of carriers at a defect's level", "host": "β-Si₃N₄", "formula": "Si3N4", "space_group": "P6_3/m", "defect": "B on a site of Si next to an interstitial O", "symbol": "B_Si–O_i", "level": "(+1/0)", "series": ["Capture at the levels of B_Si–O_i in β-Si₃N₄", "Capture at the (+1/0) level of B_Si in β-Si₃N₄, alone and with a neighbouring defect", "Capture at the (+1/0) level of O_i in β-Si₃N₄, alone and with a neighbouring defect"], "method": "Every value is calculated by DFT, and not measured, in our plane-wave PAW DFT code. Each is under its method's name: the screened hybrid HSE06; DD-r²SCAN, which is r²SCAN with a share of 1/ε∞ = 0.248 of unscreened exact exchange; the middle-range hybrid HISS; or plain r²SCAN, whose gap is too narrow. The cell has 168 sites, on r²SCAN's lattice, with one mean-value k-point and smooth cutoffs centred on 510 eV (HSE06 and HISS) and 540 eV (DD-r²SCAN and r²SCAN). Each charge's start came from a search of many sites, shapes and spins in r²SCAN and HSE06, on an earlier build. HSE06 relaxed those starts. To find two states that a downhill path joins, one charge's structure is then given the other charge and relaxed. Each method relaxed both states at those spins, and followed each along the line through the minima, with closed shells kept unpolarised. Lower electronic states were searched for at both minima's structures, and not at the other points. The points take a looser SCF tolerance than the default, which moved a test's energy by under 0.2 meV. Where the carrier leaves its orbital on the defect, the difference of the two curves is extended as a straight line. Levels have Kumagai and Oba's correction (Phys. Rev. B 89, 195205), and count from that method's own band edges. The ions beyond the cell are added, as a second vibration that a point charge displaces, to the relaxation energies, Huang–Rhys factors, light, barriers and cross-sections. Cross-sections follow Alkauskas, Yan and Van de Walle (Phys. Rev. B 90, 075202), on each method's anharmonic curves. All take HSE06's electron–phonon coupling with the bands within 26 meV of the edge, uncorrected for the cell's charge, and a point charge's Sommerfeld factor at HSE06's harmonic mean mass. That analysis is by our own code. There is no spin–orbit coupling, dispersion term, vibrational entropy or narrowing of the gap by vibrations.", "lab_check": {"result": "This kind missed most of the marks that were set before it was compared with measurements. Only its levels passed. The figures are HSE06's, mostly for Si, Ge and GaN, and no gate oxide or silicon nitride was checked.", "levels": "Passed in HSE06 and DD-r²SCAN, and missed in the other two. 55 of 57 were found, and missed by 0.13 eV on average (10% of the gap), and by up to 0.67. DD-r²SCAN's missed by 0.13, HISS's by 0.18 and r²SCAN's by 0.28. Differences within a host missed by 0.14 eV, which is 90% of their mean size, though those over 0.2 eV had the right sign in 93% of pairs. The only three in oxides (Ga₂O₃ and ZnO) were all about 0.4 eV too shallow (34 to 71% of their depth). HSE06's gaps of GaN and AlN are 8% too narrow, and the other hybrids' 5 to 16% too wide. Oxides' gaps may be further off.", "relaxation_energies": "Missed. 20 were too large by 0.17 eV on average (53% of the measured mean), as an offset and not a factor, and the other hybrids' were larger still. In GaN about 0.07 eV of that comes from how the measured ones are defined. Changes within a host were good to 28%, and those over 0.1 eV had the right sign in 96% of pairs. Ten phonon energies were 37% too low, largely as they leave out the ions beyond the cell.", "light": "Missed. All 16 energies were too low, by 0.45 eV on average (17%; DD-r²SCAN's missed by 12% and HISS's by 11%) and by up to 1.3 in ZnO, though changes over 0.2 eV within a host all had the right sign. Ten widths in GaN were within 11% on average, but their order was unreliable.", "cross_sections": "Missed badly. 30 of 44 got a value. The 16 that release under three times their relaxation energy were off by a median factor of 10, and by up to 10⁵. The other 14 were off by a median factor of about 6,000, and by up to 10¹⁰ or more, nearly all too low, as were all 7 at attractive centres.", "barriers": "Missed. The cross-sections' own had a value for only 11, which missed by 0.02 eV on average, or as much as their size. Of the 16 classical barriers on the curves, 8 were under 0.1 eV, and the rest were 0.12 to 2.3 eV. So a high barrier or a small cross-section here doesn't show that the real capture is slow."}, "known_error": "A random sample, of 69 levels of 25 defects, was repeated in HSE06 in a cell about twice as large, at one k-point. In gaps over 2 eV the levels moved by 0.3% of the gap on average, the relaxation energies by 1.5% of their mean and the barriers by 5% of theirs. In narrower gaps those were 1.3%, 7% and 27%, the last mostly in a few cases. Cross-sections typically moved under twofold, but at worst by over 10⁵ (in Ge). By the later, fuller set of those repeats, about one in nine distances between the minima, and one in seven Huang–Rhys factors, moved by 10% or more. Searching 26 crossings in all coordinates changed their barriers by about 20% of their mean, and lowered 5 by over 0.1 eV. In a small cell, VASP's HSE06 repeated 172 sums of the two relaxation energies to 0.3% of their mean in the wider gaps, and to 0.5% in the narrower. In one more it ended in another electronic state, and was 55% higher. A barrier that rests on an extended curve is rough. Searching 61 defects again, with three times the random moves, found a lower state at 7 of their 183 stable charges (4%).", "definitions": "Q is the mass-weighted distance along the straight line from the higher charge's minimum (x = 0) to the lower's (x = 1). A charge's relaxation energy is its energy at the other's structure above its own minimum. Its phonon energy is from the cell's curvature along Q about that minimum, and its Huang–Rhys factor counts the phonons in its relaxation. A barrier on the curves is the least classical energy at which the two states meet, with the carrier at its band's edge. Tunnelling or a crossing off the line can make a real activation energy far lower, and a repulsive centre's field adds to it. Marcus's is (released − λ)²/4λ, for the mean relaxation energy λ, where the two are within twofold. A capture is inverted if it releases more than the final charge's relaxation energy. Light's energies are vertical ones, between the level and that band's edge. They're given where they lie in the gap and both charges keep the carrier on the defect, and don't show that it glows. A width is at half height, for a Gaussian. It takes one vibration along the line for all those in the cell, and so is narrower than they would give wherever soft and stiff ones both take part. A cross-section is for direct capture by many phonons alone, into one final structure, and is the coefficient over √(3kT/m), with the density-of-states mass. It leaves out capture through excited or hydrogen-like states, other vibrations, Auger capture and light, so a real one can be far larger. The carrier is taken to be in its band, though many oxides trap holes by themselves. A host's atom between the sites, with an empty site beside it, has sometimes just swung aside by about 1 Å, with its bonds whole. A small v is a vacancy.", "notes_with_values_in_HSE06_unless_they_name_another_method": ["Some of these results are doubtful; see the notes after them."], "band_gap_eV": {"HSE06": 5.77, "DD-r²SCAN": 6.95, "HISS": 6.62, "r²SCAN": 4.99}, "level_above_valence_band_eV": {"HSE06": 0.37, "DD-r²SCAN": 0.7, "HISS": 0.56, "r²SCAN": 0.01}, "distance_between_the_minima_u½Å": {"HSE06": 1.8, "DD-r²SCAN": 1.79, "HISS": 1.72, "r²SCAN": 2.0}, "longest_move_of_an_atom_Å": {"HSE06": 0.32, "DD-r²SCAN": 0.31, "HISS": 0.29, "r²SCAN": 0.37}, "part_of_each_relaxation_energy_from_ions_beyond_the_cell_eV": 0.21, "states": [{"charge": 1, "net_spin_μB": 0, "structure_in_HSE06": "One O lies 0.94 Å from a 4-fold site of Si, with 1 N at 1.22 Å and 1 B at 1.55 Å. One B lies 0.61 Å from a 4-fold site of Si, with 3 N at 1.48 to 1.57 Å and 1 O at 1.55 Å. Those two atoms are 1.55 Å apart.", "relaxation_energy_eV": {"HSE06": 0.92, "DD-r²SCAN": 0.99, "HISS": 1.09, "r²SCAN": 0.64}, "phonon_energy_meV": {"HSE06": 47, "DD-r²SCAN": 48, "HISS": 50, "r²SCAN": 43}, "Huang_Rhys_factor": {"HSE06": 17.0, "DD-r²SCAN": 18.0, "HISS": 19.0, "r²SCAN": 12.0}}, {"charge": 0, "net_spin_μB": 1, "structure_in_HSE06": "One O lies 0.94 Å from a 3-fold site of N, with 1 N at 1.28 Å and 1 B at 1.50 Å. One B lies 0.51 Å from a 4-fold site of Si, with 1 O at 1.50 Å and 3 N at 1.52 to 1.58 Å. Those two atoms are 1.50 Å apart.", "relaxation_energy_eV": {"HSE06": 0.92, "DD-r²SCAN": 1.0, "HISS": 1.15, "r²SCAN": 0.74}, "phonon_energy_meV": {"HSE06": 49, "DD-r²SCAN": 52, "HISS": 59, "r²SCAN": 40}, "Huang_Rhys_factor": {"HSE06": 16.0, "DD-r²SCAN": 17.0, "HISS": 18.0, "r²SCAN": 15.0}}], "electron_capture": {"reaction": "B_Si–O_i(+1) + e⁻ → B_Si–O_i(0)", "centre": "attractive", "energy_released_eV": {"HSE06": 5.4, "DD-r²SCAN": 6.25, "HISS": 6.06, "r²SCAN": 4.98}, "barrier_rests_on_an_extended_curve_in": "HISS", "barrier_on_the_curves_eV": {"HSE06": "not found, as the level stops moving", "DD-r²SCAN": "not found, as the level stops moving", "HISS": "over 2.5", "r²SCAN": "not found, as the level stops moving"}, "Marcus's_barrier_eV": {"HSE06": "over 2.5", "DD-r²SCAN": "over 2.5", "HISS": "over 2.5", "r²SCAN": "over 2.5"}, "emitted_light_eV": {"HSE06": 4.48, "DD-r²SCAN": 5.25, "HISS": 4.91, "r²SCAN": 4.24}, "its_width_at_0_K_eV": {"HSE06": 0.51, "DD-r²SCAN": 0.53, "HISS": 0.59, "r²SCAN": 0.45}, "doubts_on_the_cross_section": "An attractive centre often captures much faster through its hydrogen-like states.", "direct_multiphonon_cross_section_at_300_K_cm²": {"HISS": "under 1e-24"}, "in_HSE06": {"coupling_eV_per_u½Å": 0.12, "coupling_taken_at": "B_Si–O_i(+1)", "Sommerfeld_factor_at_300_K": 14.0}}, "hole_capture": {"reaction": "B_Si–O_i(0) + h⁺ → B_Si–O_i(+1)", "centre": "neutral", "energy_released_eV": {"HSE06": 0.37, "DD-r²SCAN": 0.7, "HISS": 0.56, "r²SCAN": 0.01}, "barrier_on_the_curves_eV": {"HSE06": 0.1, "DD-r²SCAN": 0.03, "HISS": 0.08, "r²SCAN": 0.22}, "Marcus's_barrier_eV": {"HSE06": 0.08, "DD-r²SCAN": 0.02, "HISS": 0.07, "r²SCAN": 0.17}, "absorbed_light_that_frees_the_carrier_eV": {"HSE06": 1.29, "DD-r²SCAN": 1.7, "HISS": 1.71, "r²SCAN": 0.75}, "direct_multiphonon_cross_section_at_300_K_cm²": {"HSE06": 2e-16, "DD-r²SCAN": 2.5e-15, "HISS": 4.1e-16, "r²SCAN": 1.9e-18}, "its_range_among_the_hybrids_in_decades": 1.1, "in_HSE06": {"coupling_eV_per_u½Å": 0.027, "coupling_taken_at": "B_Si–O_i(+1)", "Sommerfeld_factor_at_300_K": 1.0, "coefficient_at_300_K_cm³_per_s": 2.4e-09, "cross_section_cm²": {"150 K": 1.5e-16, "450 K": 2.7e-16}, "its_activation_energy_near_300_K_eV": 0.02}}, "agreement_between_methods": {"the_level_lies": {"in the gap's lower half": "HSE06, DD-r²SCAN, HISS and r²SCAN"}, "the_electron's_capture_is": {"inverted": "HSE06, DD-r²SCAN, HISS and r²SCAN"}, "the_hole's_capture_is": {"not inverted": "HSE06, DD-r²SCAN, HISS and r²SCAN"}, "range_of_λ_among_the_hybrids_as_percent_of_its_mean": 20}, "atoms_in_HSE06": {"orbital_that_takes_the_carrier": "By Löwdin's projections at x = 0.5 and one k-point, which can make like atoms differ, it has 37% on N1 (mostly p), 29% on O1 (mostly p), 10% on N4 (mostly p) and 7% on N3 (mostly p), and 2% on the half of the atoms that is furthest from the defect.", "columns": "atom | place at x = 0, in Å from the defect's middle | move to x = 1, in Å | moments at x = 0 and 1, in μB | Bader charges likewise", "nearest_atoms": ["O1 | 0.75 -0.19 0.00 | 0.01 -0.11 0.30 | 0.00 0.33 | -0.65 -0.82", "B1 | -0.75 0.19 0.00 | 0.11 -0.02 0.05 | 0.00 0.01 | 2.31 2.31", "N1 | 1.49 -1.16 0.00 | 0.03 -0.11 -0.07 | 0.00 0.41 | -0.62 -0.96", "N2 | -1.64 -0.99 0.00 | 0.02 0.00 0.00 | 0.00 0.00 | -2.36 -2.35", "N3 | -0.52 0.92 1.37 | -0.10 0.05 0.05 | 0.00 0.02 | -2.19 -2.29", "N4 | -0.52 0.92 -1.37 | 0.07 -0.01 0.03 | 0.00 0.04 | -2.19 -2.29", "Si1 | 3.15 -0.31 0.00 | -0.09 -0.05 -0.02 | 0.00 0.02 | 3.17 3.19", "Si2 | 1.00 -2.99 -0.01 | 0.02 0.01 -0.02 | 0.00 0.04 | 3.17 3.18", "Si3 | -0.43 2.66 1.43 | -0.03 0.00 0.01 | 0.00 0.00 | 3.19 3.19", "N5 | 1.19 -1.05 -2.77 | 0.01 -0.01 -0.04 | 0.00 0.03 | -2.36 -2.36"]}, "curves_in_HSE06": {"columns": "x | Q in u½Å | the cell's energy in eV above its own minimum, of B_Si–O_i(+1) | of B_Si–O_i(0). Brackets mark a point that the curve leaves out, as one charge's electrons are changing their state there or before it, and a dash one that wasn't obtained.", "points": ["-1.53 | -2.75 | 2.603 | 3.947", "-1.16 | -2.08 | 1.419 | 2.777", "-0.79 | -1.43 | 0.626 | 1.925", "-0.42 | -0.75 | 0.160 | 1.270", "0.00 | 0.00 | 0.000 | 0.712", "0.25 | 0.45 | 0.052 | 0.434", "0.50 | 0.90 | 0.199 | 0.209", "0.75 | 1.35 | 0.427 | 0.056", "1.00 | 1.80 | 0.709 | 0.000", "1.40 | 2.52 | (1.157) | 0.161", "1.77 | 3.18 | (1.575) | 0.601", "2.18 | 3.91 | – | 1.383", "2.63 | 4.73 | – | 2.592"]}, "repeats": {"HSE06_in_84_sites_at_one_k_point": {"level_above_valence_band_eV": 0.39, "distance_u½Å": 1.6, "relaxation_energies_eV": [0.91, 0.93], "barriers_eV": {"electron": "not found, as the level stops moving", "hole": 0.09}, "sum_of_that_cell's_own_two_relaxation_energies_at_those_structures_eV": {"HSE06 in our DFT code": 1.331, "HSE06 in VASP 6.6.1, at 600 eV": 1.323, "the RPA on HSE06's orbitals, in our DFT code, for which one k-point is rough, above all in a narrow gap": 1.339}}, "HSE06_in_336_sites_at_one_k_point": {"level_above_valence_band_eV": 0.37, "distance_u½Å": 1.9, "relaxation_energies_eV": [0.9, 0.91], "barriers_eV": {"electron": "not found, as the level stops moving", "hole": 0.1}, "cross_sections_at_300_K_cm²": {"hole": 1.6e-16}}, "hole's_barrier_in_HSE06_by_a_search_in_all_coordinates_eV": "0.08"}, "host_crystal": {"primitive_cell_Å": ["0.0000 0.0000 -2.9061", "3.8027 -6.5865 0.0000", "-7.6055 0.0000 0.0000"], "supercell_matrix": [[0, 2, 1], [0, 1, -1], [-4, -1, 0]], "nearest_image_Å": 13.2, "means_over_directions_in_r²SCAN": {"optical_permittivity": 4.02, "static_permittivity": 7.75, "mean_longitudinal_optical_phonon_meV": 130}, "masses_of_one_band_and_valley_in_HSE06": {"electron": {"density_of_states": 0.71, "harmonic_mean": 0.47}, "hole": {"density_of_states": 1.0, "harmonic_mean": 0.96}}}, "notes_on_the_results": {"notes_with_values_in_HSE06_unless_they_name_another_method": ["The search for starts, in HSE06 or r²SCAN, met a state well under its own lowest B_Si–O_i(+1), at this charge or another, in which the host had rearranged further or another defect had formed. That state wasn't taken as a start.", "At the other charge's structure B_Si–O_i(+1) has a lower electronic state than the one whose values are given: by 0.13 eV in HSE06 (net spin 0 μB), 0.16 eV in DD-r²SCAN (net spin 0 μB), 0.10 eV in HISS (net spin 0 μB) and 0.16 eV in r²SCAN (net spin 0 μB).", "The search for starts, in HSE06 or r²SCAN, met a state well under its own lowest B_Si–O_i(0), at this charge or another, in which the host had rearranged further or another defect had formed. That state wasn't taken as a start.", "In HSE06, DD-r²SCAN and r²SCAN the level stops moving along the line before it reaches the conduction band. An excited state, which an extended curve may follow, or other motions could still take it there, so this doesn't show that electrons are captured slowly.", "In r²SCAN the relaxation energy of B_Si–O_i(+1) is from a calculated point that the curves leave out, where the carrier has partly spread. The extended curve passes above it, at 0.79 eV, since the spreading lowers that point and the extension can overshoot.", "In r²SCAN the curves leave out one or more points at or between the minima, from where the energy or slope breaks from their trend, so barriers beyond that are less sure."]}, "run_times": ["HSE06 relaxation and search for lower electronic states in our DFT code, 3 runs (169 atoms): 18 to 26 s each on one H100.", "HSE06 in our DFT code: both charges' relaxations, the points of both curves, and the searches for lower electronic states, 3 runs (85 to 337 atoms): 92 to 429 s each on one H100.", "HSE06 relaxation of the perfect supercell, and band edges in the primitive cell, in our DFT code, 3 runs (84 to 336 atoms): 9 to 15 s each on one H200.", "HSE06 electron–phonon couplings with the band edges in our DFT code, 2 runs (169 to 337 atoms): 60 to 136 s each on one H100.", "DD-r²SCAN in our DFT code: both charges' relaxations, the points of both curves, and the searches for lower electronic states (169 atoms): 192 s on one H100.", "DD-r²SCAN relaxation of the perfect supercell, and band edges in the primitive cell, in our DFT code (168 atoms): 16 s on one H200.", "HISS in our DFT code: both charges' relaxations, the points of both curves, and the searches for lower electronic states (169 atoms): 267 s on one H100.", "HISS relaxation of the perfect supercell, and band edges in the primitive cell, in our DFT code (168 atoms): 27 s on one H200.", "r²SCAN in our DFT code: both charges' relaxations, the points of both curves, and the searches for lower electronic states (169 atoms): 878 s on 32 vCPUs (AMD EPYC 9755).", "r²SCAN relaxation of the perfect supercell, and band edges in the primitive cell, in our DFT code (168 atoms): 9 s on 32 vCPUs (AMD EPYC).", "HSE06 search for the two states' crossing in all coordinates, in our DFT code (169 atoms): 159 s on one H100.", "two points in the RPA on HSE06's orbitals in our DFT code, in the small cell, 2 runs (85 atoms): 122 to 198 s each on one H100."]}